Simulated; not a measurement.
{"formula": "Au2Be", "space_group": "I4/mmm", "property": "electric field gradients and quadrupole couplings", "method": {"name": "r²SCAN", "program": "dft", "known_error": "These runs use's own PAW data, which differ from the ground state's."}, "notes": ["The gradients are for atoms at rest. Vzz is the tensor's principal value of largest size. A coupling is the size of eQVzz/h, for the isotope's tabulated quadrupole moment Q (Stone, IAEA, INDC(NDS)-0833, 2021).", "Spin–orbit coupling is left out, which can move the gradients at and beside Au. In our tests it moved some heavy elements' by next to nothing, and Bi's in Bi₂Se₃ by over half."], "caution": "Some of these results are doubtful; see the notes after them.", "structure": {"cell": {"a": 2.899, "c": 10.239}, "sites": [["Au", "4e", 0, 0, 0.3582], ["Be", "2a", 0, 0, 0]], "relaxed_in": "r²SCAN", "starting_structure": "a calculated one from the Materials Project"}, "values": {"sites": {"Au": {"Vzz_1e21_V_per_m2": 2.14, "asymmetry": 0.0, "Vzz_axis": "along c", "isotope": "197Au", "quadrupole_coupling_size_MHz": 28.3, "highest_NQR_line_MHz": 14.2}, "Be": {"Vzz_1e21_V_per_m2": -0.01}}}, "ground_state": {"method": "r²SCAN", "program": "dft", "energy_above_hull_meV_per_atom": 0, "magnetic_order": "none"}, "notes_on_the_results": {"notes": ["At Au, a coarser mesh of k-points changes the gradient by 6%.", "By Löwdin's projections in the DFT code, Au's d orbitals hold 9.62 electrons, and dxy + dx²−y² − (dxz + dyz)/2 − dz² is −0.01, with z along the axis of Vzz. These counts move charge from anions to cations, so they compare only between sites with like neighbours, and to about 0.03 electron. A positive imbalance makes Vzz more positive, but uneven p orbitals, which aren't counted, often outweigh it.", "The gradient at Au is less sure than the known error says. Those of linear gold(I) were 11 to 38% too small, and those of square-planar gold(III) up to 1.9 mm/s off, most of all where the measured one is near zero.", "At Be, a coarser mesh of k-points may change the gradient by up to a quarter, or by 0.04 × 10²¹ V/m² where it is small.", "At Be the asymmetry comes out as 0.00, and 9Be's coupling and highest NQR line as 0.017 and 0.009 MHz. Only Vzz is given as a value, and it shows only that the gradient is near zero, since in a metal so small a one may be mostly the k-mesh's noise.", "The remaining notes are on the crystal's structure and ground state.", "Learned potentials relaxed some other structures of this formula and put them higher, and DFT didn't calculate them, so one may still be lower."]}, "run_times": {"this_property": ["r²SCAN single point with electric field gradients (3 atoms, 24,696 k-points): 36 s on 4 vCPUs (Intel Xeon).", "r²SCAN single point with electric field gradients on a coarser k-mesh as a check (3 atoms, 9,000 k-points): 56 s on 4 vCPUs (Intel Xeon).", "r²SCAN single point (3 atoms, 6,561 k-points): 7 s on 4 vCPUs (AMD EPYC).", "Together these used 6.6 vCPU-minutes."]}}